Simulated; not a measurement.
{"material": "amorphous SiO₂/largely crystalline HfO₂ with an oxide layer of Th", "family": "dipole layers between amorphous silica and largely crystalline hafnia", "design": {"dopant": "Th", "codopant": null, "share": 50}, "added_cations_1e14_per_cm2": {"Th": 7.26}, "method": "Learned potentials made this structure. NEP89 quenched the two films, and PET-MAD relaxed them, and then, with every mass set to 25 u, melted the middle of the stack at 5000 K, held it at 3200 K for 4.5 ps, cooled it to 1400 K in 9 ps and then to 100 K, and relaxed it. r²SCAN at 500 eV (PAW, Γ point, dipole correction) then relaxed it for up to 12 steps, towards 0.12 eV/Å. Atoms tagged 0 stayed where the potentials put them, and those tagged 2 moved as one body. The undoped stacks' and crystalline oxides' values were calculated beforehand in the DFT code, with the same PAW files. A threshold shift is the vacuum step of a blank, which is the same stack with a layer of HfO₂, less this stack's.", "check_against_measurements": "This method missed its check: for six elements, differences between mean shifts were 0.32 V off, where 0.25 was allowed and predicting no change gives 0.44. That supports a large change's direction, and not its size. The other quantities are unchecked. No measured shift was compared for Th.", "limits": "There is no silicon channel, gate metal or fixed charge, and the layer was put at the interface by hand. The potentials have no explicit long-range electrostatics. PET-MAD's energies favour large dipoles more than r²SCAN's do, so it probably exaggerates differences between layers. The slab's free faces can set its gap. The melt's height is fixed by an assumed volume for each oxide, which the added thickness mostly repeats.", "note": "This is one small glass. Its step scatters from glass to glass by 0.6 to 1.2 V, depending on the layer, so only the mean of many is a prediction. A state's shares are as the DFT code divides it among the atoms, and another division would give other shares.", "zero_of_the_shifts": "The blank only adds HfO₂ to HfO₂, which should shift nothing, yet its vacuum step lies 0.26 ± 0.05 V from that of the stack with no layer, for an unknown cause. So the zero of these shifts is unsure by about that much, and those from the blank were mostly more negative than the measured ones.", "threshold_shift_of_all_cells_V": {"mean": -0.469, "standard_error": 0.066, "cells": 127, "mean_from_the_stack_with_no_layer": -0.197}, "r2SCAN": {"vacuum_step_hafnia_less_silica_eV": -1.868, "slab_gap_eV": 3.986, "highest_filled_state_shares": {"O": 0.94, "Si": 0.01, "Hf": 0.02, "Th": 0.04}, "lowest_empty_state_shares": {"O": 0.4, "Si": 0.0, "Hf": 0.6, "Th": 0.0}, "threshold_shift_V": 0.917, "largest_force_left_eV_per_angstrom": 0.108, "dopants": {"Th": {"effective_coordination_number": 5.99, "oxygen_bond_angstrom": 2.365, "share_of_its_oxygens_on_Si": 0.52, "share_of_its_oxygens_on_Hf": 0.52}}, "Si_O_Si_bridges": 39, "oxygens_on_one_Si": 18, "O_O_bonds": 0}, "structure_from_the_learned_potentials": {"cell_angstrom": [10.5, 10.5, 30.0], "elements": "O O O O Si O O Si O O O Si O O Si O O Si O O O O O O O O O O Si O Si O Si O O Si O Si O O O O Si O Si O O Si O O Si Si Si O O Si O O O O O Si Si O Si Si O Si Si Si O O O O O O O O O O Hf Hf Hf Hf Hf O Hf O O Hf Hf O O O O O O O O Hf O O O Hf Hf O Hf O O Hf Hf O Hf O O Hf O O O O O O Hf O O Hf Hf Hf O O Hf Hf Hf O Hf O O O O O O O O O O Th O O O O O O Th O O Th O Th O Th Th O Th O Th O O O", "tags": "010000101011000010001100101101100111011101101010101010001111111000110110212121212221211122121222221122121221111222212111122112112111222211111221111111111111111111111111", "positions_angstrom": [[1.927, 1.31, 7.886], [6.676, 9.346, 12.092], [3.949, 4.829, 6.114], [0.362, 1.265, 5.765], [1.901, 1.433, 6.253], [4.692, 8.739, 5.63], [6.786, 5.194, 10.263], [2.369, 4.428, 6.244], [1.104, 0.049, 14.193], [0.579, 6.617, 7.688], [6.019, 3.931, 15.698], [5.744, 8.252, 12.827], [9.398, 4.539, 7.465], [5.057, 4.369, 8.315], [8.849, 8.543, 6.31], [2.846, 0.21, 5.738], [5.992, 8.103, 14.402], [0.757, 1.27, 9.002], [10.086, 7.746, 5.589], [2.122, 8.178, 6.109], [0.648, 8.999, 12.283], [6.863, 1.296, 11.594], [7.41, 8.107, 5.677], [7.438, 3.297, 8.691], [5.387, 3.082, 10.486], [5.612, 6.641, 6.924], [4.722, 7.942, 9.797], [2.298, 8.351, 10.456], [5.364, 5.053, 6.884], [0.873, 8.174, 14.952], [1.344, 3.26, 15.654], [6.166, 9.104, 7.748], [8.04, 3.655, 7.214], [1.791, 4.161, 11.813], [0.12, 5.012, 9.812], [8.699, 8.535, 9.45], [9.86, 1.13, 8.197], [0.208, 9.181, 13.805], [4.49, 3.024, 18.956], [0.738, 2.549, 9.961], [2.357, 2.89, 5.691], [7.718, 7.487, 10.142], [7.309, 6.364, 11.209], [6.804, 4.389, 6.403], [0.483, 3.832, 10.916], [1.598, 4.3, 7.7], [6.363, 6.52, 16.81], [5.981, 8.136, 6.441], [8.081, 9.989, 9.919], [1.528, 5.65, 5.49], [6.786, 10.371, 10.84], [9.491, 1.085, 6.61], [6.169, 3.989, 9.431], [8.904, 10.156, 6.159], [3.611, 9.394, 7.936], [0.962, 7.053, 6.171], [8.024, 2.274, 14.953], [10.179, 8.32, 10.018], [9.795, 3.573, 11.992], [1.001, 0.058, 10.059], [6.62, 3.608, 12.886], [5.882, 2.542, 11.933], [3.667, 7.75, 11.034], [8.875, 8.168, 7.884], [4.966, 9.235, 8.827], [0.256, 5.11, 8.203], [3.495, 6.247, 11.525], [6.461, 2.42, 15.44], [3.306, 9.262, 6.337], [0.9, 9.083, 10.695], [5.462, 10.392, 9.864], [8.444, 2.309, 6.39], [2.64, 6.57, 24.448], [6.113, 0.698, 20.771], [2.635, 1.321, 24.451], [4.189, 8.647, 12.368], [6.137, 9.01, 24.507], [2.496, 7.801, 20.577], [4.384, 1.36, 22.497], [0.978, 10.352, 18.849], [9.638, 5.199, 22.977], [4.388, 2.614, 24.081], [0.889, 7.862, 24.079], [8.914, 1.73, 16.759], [7.886, 7.863, 24.078], [9.639, 5.454, 20.89], [0.868, 6.595, 20.422], [9.604, 0.109, 20.818], [7.887, 1.363, 22.496], [0.888, 2.612, 24.079], [2.584, 3.977, 18.905], [2.638, 9.011, 24.51], [9.695, 2.689, 20.762], [0.889, 4.084, 22.69], [0.884, 1.362, 22.495], [2.638, 3.762, 24.508], [9.636, 6.567, 24.449], [7.885, 6.612, 22.494], [2.634, 5.263, 20.696], [4.941, 0.36, 16.783], [6.136, 6.569, 24.449], [9.638, 3.758, 24.502], [2.093, 4.075, 16.855], [2.64, 10.449, 22.982], [0.811, 1.461, 20.332], [6.137, 1.32, 24.451], [6.137, 5.199, 22.978], [8.804, 3.618, 17.402], [7.67, 8.598, 19.351], [7.943, 1.574, 20.441], [4.272, 1.501, 20.304], [7.887, 9.336, 22.691], [6.138, 10.449, 22.981], [9.638, 9.007, 24.502], [6.138, 3.761, 24.505], [9.539, 4.074, 19.252], [4.385, 6.61, 22.492], [4.398, 2.278, 12.605], [6.149, 5.927, 20.616], [2.54, 2.6, 20.497], [3.012, 1.174, 16.228], [4.387, 4.084, 22.691], [4.387, 7.861, 24.079], [8.625, 0.954, 18.662], [4.541, 8.121, 19.033], [7.888, 2.614, 24.079], [9.378, 9.473, 18.897], [8.02, 6.909, 20.31], [4.388, 9.334, 22.692], [0.729, 5.47, 18.731], [2.869, 9.225, 19.267], [4.267, 6.568, 20.216], [9.639, 10.449, 22.979], [0.891, 9.335, 22.692], [2.638, 5.198, 22.978], [7.887, 4.085, 22.69], [8.217, 5.721, 18.772], [3.765, 9.53, 15.526], [7.456, 3.332, 19.678], [9.981, 7.959, 20.205], [9.415, 10.217, 16.726], [9.638, 1.317, 24.451], [0.886, 6.61, 22.494], [9.138, 9.189, 14.1], [9.847, 7.926, 17.442], [6.35, 4.501, 17.974], [9.04, 6.31, 15.297], [4.091, 0.294, 18.641], [4.066, 5.541, 18.451], [6.044, 6.815, 12.135], [0.739, 2.864, 18.832], [5.403, 1.309, 14.88], [7.97, 8.242, 15.825], [3.362, 6.056, 14.816], [0.372, 1.998, 16.129], [0.526, 6.352, 16.369], [6.083, 9.291, 16.795], [1.296, 10.112, 16.479], [0.322, 4.387, 15.005], [3.296, 0.861, 13.96], [4.434, 7.434, 16.358], [2.379, 2.918, 14.408], [8.716, 4.387, 13.686], [2.251, 8.238, 17.546], [3.465, 4.713, 13.057], [8.461, 5.998, 12.258], [2.702, 0.112, 20.838], [6.612, 1.737, 16.975]]}, "structure_after_r2SCAN": {"cell_angstrom": [10.5, 10.5, 30.0], "elements": "O O O O Si O O Si O O O Si O O Si O O Si O O O O O O O O O O Si O Si O Si O O Si O Si O O O O Si O Si O O Si O O Si Si Si O O Si O O O O O Si Si O Si Si O Si Si Si O O O O O O O O O O Hf Hf Hf Hf Hf O Hf O O Hf Hf O O O O O O O O Hf O O O Hf Hf O Hf O O Hf Hf O Hf O O Hf O O O O O O Hf O O Hf Hf Hf O O Hf Hf Hf O Hf O O O O O O O O O O Th O O O O O O Th O O Th O Th O Th Th O Th O Th O O O", "tags": "010000101011000010001100101101100111011101101010101010001111111000110110212121212221211122121222221122121221111222212111122112112111222211111221111111111111111111111111", "positions_angstrom": [[1.927, 1.31, 7.886], [6.648, 9.362, 12.085], [3.949, 4.829, 6.114], [0.362, 1.265, 5.765], [1.901, 1.433, 6.253], [4.692, 8.739, 5.63], [6.796, 5.163, 10.25], [2.369, 4.428, 6.244], [0.963, 0.003, 14.07], [0.579, 6.617, 7.688], [5.953, 3.906, 15.581], [5.73, 8.223, 12.751], [9.398, 4.539, 7.465], [5.057, 4.369, 8.315], [8.849, 8.543, 6.31], [2.846, 0.21, 5.738], [5.996, 7.964, 14.308], [0.757, 1.27, 9.002], [10.086, 7.746, 5.589], [2.122, 8.178, 6.109], [0.686, 8.908, 12.194], [6.839, 1.307, 11.592], [7.41, 8.107, 5.677], [7.438, 3.297, 8.691], [5.369, 3.044, 10.422], [5.612, 6.641, 6.924], [4.738, 7.91, 9.761], [2.317, 8.304, 10.366], [5.364, 5.053, 6.884], [0.862, 8.105, 14.788], [1.311, 3.098, 15.524], [6.166, 9.104, 7.748], [8.04, 3.655, 7.214], [1.725, 4.16, 11.808], [0.106, 5.015, 9.808], [8.685, 8.544, 9.44], [9.86, 1.13, 8.197], [0.139, 9.098, 13.678], [4.514, 3.012, 18.816], [0.733, 2.541, 9.964], [2.357, 2.89, 5.691], [7.712, 7.482, 10.11], [7.304, 6.355, 11.166], [6.804, 4.389, 6.403], [0.43, 3.823, 10.902], [1.598, 4.3, 7.7], [6.343, 6.463, 16.675], [5.981, 8.136, 6.441], [8.07, 9.996, 9.918], [1.528, 5.65, 5.49], [6.774, 10.385, 10.832], [9.491, 1.085, 6.61], [6.168, 3.976, 9.415], [8.904, 10.156, 6.159], [3.611, 9.394, 7.936], [0.962, 7.053, 6.171], [7.942, 2.223, 14.778], [10.178, 8.314, 9.96], [9.722, 3.553, 11.94], [1.034, 0.037, 10.032], [6.444, 3.606, 12.885], [5.8, 2.521, 11.887], [3.666, 7.682, 10.976], [8.875, 8.168, 7.884], [4.966, 9.235, 8.827], [0.256, 5.11, 8.203], [3.474, 6.199, 11.521], [6.377, 2.4, 15.249], [3.306, 9.262, 6.337], [0.923, 9.038, 10.613], [5.434, 10.39, 9.875], [8.444, 2.309, 6.39], [2.633, 6.514, 24.267], [6.111, 0.62, 20.616], [2.629, 1.265, 24.27], [4.17, 8.619, 12.3], [6.131, 8.955, 24.325], [2.446, 7.743, 20.359], [4.378, 1.305, 22.315], [0.975, 10.284, 18.699], [9.632, 5.143, 22.795], [4.382, 2.558, 23.899], [0.882, 7.807, 23.897], [8.809, 1.627, 16.583], [7.88, 7.808, 23.897], [9.637, 5.368, 20.706], [0.848, 6.534, 20.238], [9.589, 0.039, 20.646], [7.88, 1.307, 22.314], [0.882, 2.557, 23.898], [2.575, 3.918, 18.745], [2.632, 8.955, 24.329], [9.682, 2.609, 20.592], [0.883, 4.029, 22.509], [0.877, 1.306, 22.313], [2.632, 3.706, 24.327], [9.63, 6.512, 24.267], [7.879, 6.557, 22.312], [2.603, 5.202, 20.558], [4.88, 0.324, 16.566], [6.13, 6.514, 24.267], [9.632, 3.703, 24.32], [2.1, 3.889, 16.714], [2.634, 10.393, 22.8], [0.812, 1.398, 20.15], [6.131, 1.265, 24.27], [6.131, 5.144, 22.796], [8.765, 3.507, 17.241], [7.682, 8.468, 19.04], [7.931, 1.508, 20.262], [4.289, 1.459, 20.115], [7.881, 9.28, 22.509], [6.131, 10.394, 22.8], [9.632, 8.952, 24.32], [6.132, 3.705, 24.324], [9.527, 3.987, 19.07], [4.379, 6.555, 22.31], [4.285, 2.203, 12.45], [6.141, 5.856, 20.424], [2.538, 2.534, 20.308], [2.901, 1.016, 16.107], [4.381, 4.028, 22.51], [4.381, 7.806, 23.897], [8.597, 0.874, 18.498], [4.598, 8.11, 18.996], [7.882, 2.558, 23.898], [9.395, 9.393, 18.75], [8.019, 6.832, 20.106], [4.381, 9.278, 22.51], [0.774, 5.408, 18.543], [2.925, 9.194, 19.106], [4.244, 6.515, 20.057], [9.633, 10.393, 22.798], [0.885, 9.28, 22.511], [2.632, 5.143, 22.797], [7.881, 4.03, 22.508], [8.238, 5.653, 18.581], [3.799, 9.494, 15.198], [7.454, 3.267, 19.515], [9.928, 7.885, 20.091], [9.298, 10.114, 16.565], [9.632, 1.261, 24.27], [0.88, 6.554, 22.313], [9.074, 9.039, 13.98], [10.048, 7.899, 17.312], [6.328, 4.455, 17.836], [9.087, 6.204, 15.224], [4.123, 0.271, 18.473], [4.015, 5.521, 18.294], [6.003, 6.811, 12.025], [0.723, 2.802, 18.678], [5.295, 1.317, 14.698], [7.97, 8.092, 15.788], [3.081, 6.017, 14.864], [0.285, 1.888, 15.999], [0.668, 6.241, 16.165], [6.009, 9.247, 16.624], [1.194, 10.025, 16.339], [0.325, 4.266, 14.886], [3.215, 0.689, 13.729], [4.417, 7.436, 16.162], [2.334, 2.764, 14.278], [8.671, 4.366, 13.659], [2.411, 8.261, 17.336], [3.388, 4.636, 13.055], [8.423, 5.998, 12.249], [2.719, 0.064, 20.672], [6.536, 1.699, 16.787]]}, "run_times": ["melt and quench of 2 cells with the learned potential PET-MAD, 64 runs (168 atoms): 2,776 to 5,001 s each on 4 vCPUs (AMD EPYC, Intel Xeon).", "r²SCAN relaxation, 127 runs (168 atoms): 162 to 802 s each on 16 vCPUs (AMD EPYC, Intel Xeon).", "HSE06 single point, 4 runs (168 atoms): 509 to 933 s each on 16 vCPUs (AMD EPYC, Intel Xeon)."]}